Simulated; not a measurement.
{"formula": "ZrCo2Si2", "space_group": "I4/mmm", "property": "Bader charges", "method": {"name": "r²SCAN, with Bader's analysis of the density", "program": "our DFT code", "known_error": "In our tests on over 100 crystals, our DFT code's and VASP's mean charges of an element differed by 0.01 e in the median, and by about 0.3 e at most, in perchlorates, where our DFT code's match a calculation with all the electrons."}, "notes": ["A Bader charge is not an oxidation state: in a salt it's usually smaller, and in an alloy it also counts how the atoms share the space.", "Our own script averages the atoms' charges, and gives any maximum of the density on a bond between two like atoms of a non-metal or metalloid to those atoms.", "Electrons between the atoms, as in an electride, count as an atom's unless the density has a maximum there."], "values": {"mean_charges_e": {"Zr": 1.7, "Co": -0.7, "Si": -0.15}, "mean_basin_volumes_Å3": {"Zr": 13.4, "Co": 12.9, "Si": 13.6}}, "structure": {"cell": {"a": 3.72, "c": 9.598}, "sites": [["Zr", "2a", 0, 0, 0], ["Co", "4d", 0, 0.5, 0.25], ["Si", "4e", 0, 0, 0.3772]], "relaxed_in": "r²SCAN", "starting_structure": "a calculated one from the Materials Project"}, "ground_state": {"method": "r²SCAN", "program": "our DFT code", "energy_above_hull_meV_per_atom": 0, "magnetic_order": "none"}, "run_times": {"this_property": ["Our DFT code, r²SCAN single point with Bader charges (5 atoms, 1,600 k-points): 12 s on 4 vCPUs (AMD EPYC)."]}}